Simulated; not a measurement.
{"material": "amorphous Al₆₇Hf₁₇Mg₁₆ oxide", "family": "amorphous high-κ oxides", "design": {"base": "Al", "second": "Hf", "second_percent": 17, "third": "Mg", "third_percent": 16, "fourth": null, "fourth_percent": 0, "nitrogen": 0}, "nominal_atomic_percent": {"Al": 26.75, "Hf": 6.79, "Mg": 6.39, "O": 60.08}, "method": "One cell of this glass, which learned potentials quenched from the melt and DFT then relaxed. One cell's values scatter about the glass's. Springs kept the hot anions from pairing. So fast a quench leaves more disorder than a real glass has, and the composition may really crystallise or unmix. VASP then calculated the cells in r²SCAN+rVV10 at one k-point, without spin. A cell counts as relaxed if no force is over 0.15 eV/Å. A learned potential proposes how the ions follow a strain or a field, and directions in which it slides are pinned. That can leave one cell's modulus a fifth too high. The moduli are Voigt's averages, an upper bound. Neighbours are counted within 1.32 times the cation's usual distance to its three nearest anions, and their means are over the cations. The mean bond length averages each kind of bond's median. The formation energy is from the elements' crystals and molecules, whose runs had their own cutoff and k-meshes, with no correction. The electrons' responses are plain r²SCAN's. The spectrum is of independent electrons on a finer mesh, with the empty bands raised by HSE06's shift. Tauc's line is fitted where α is 30,000 to 200,000 per cm, and no gap is given where it ends well below the cells' lowest transitions. The index is at 633 nm, from ε∞ in a finite field, with that spectrum's dispersion.", "check_against_measurements": {"summary": "Against measurements on dense films and bulk glasses of oxides and oxynitrides, this method's mean error, and its root-mean-square error in a change, were: density 1% low and 5% (45 cases); Young's modulus 18% low and 21% (29 cases); index 1% high and 3% (34 cases); dielectric constant κ 3% low and 37% (76 cases); Tauc gap 13% low and 23% (31 cases, and 1 with no value). Over amorphous materials of all sorts, they were 1% high and 2% for 50 bond lengths, and 1% high and 13% for 53 coordination numbers. No formation energy or thermal conductivity was compared.", "properties": {"density": {"bar": "met", "least_change_taken_as_resolved": "12%"}, "Young's modulus": {"bar": "missed, with an error in a change of 21% (23% among films), against a bar of 11% and 64% for predicting no change", "least_change_taken_as_resolved": "26%"}, "refractive index": {"bar": "missed, with an error in a change of 4.1% among films, against a bar of 3.5% and 19% for predicting no change", "least_change_taken_as_resolved": "7%"}, "dielectric constant κ": {"bar": "missed, with an error in a change of 37% (45% among films), against a bar of 15% and 90% for predicting no change", "least_change_taken_as_resolved": "57%"}, "Tauc gap": {"bar": "missed, with an error in a change of 23%, against a bar of 9% and 39% for predicting no change", "least_change_taken_as_resolved": "26%"}, "mean bond length": {"bar": "missed, with an error in a change of 2.7% among films, against a bar of 2% and 22% for predicting no change", "least_change_taken_as_resolved": "4%"}, "mean coordination number": {"bar": "missed, with an error in a change of 13% (15% among films), against a bar of 10% and 69% for predicting no change", "least_change_taken_as_resolved": "17%"}}}, "atoms_in_the_cell": {"Al": 26, "Hf": 6, "Mg": 7, "O": 58}, "density_g_per_cm3": 4.538, "youngs_modulus_gpa": 165.106, "mean_coordination": 4.949, "mean_bond_length_angstrom": 1.918, "formation_energy_ev_per_atom": -3.297, "static_dielectric_constant": 11.957, "refractive_index": 1.768, "tauc_gap_ev": 5.741, "bulk_modulus_gpa": 116.09, "shear_modulus_gpa": 65.365, "electronic_dielectric_constant": 3.069, "hse06_gap_between_levels_at_gamma_ev": 5.502, "failures": [], "structure_from_the_learned_potential": {"cubic_cell_side_angstrom": 10.163, "positions_angstrom": {"Al": [[9.735, 6.949, 4.168], [4.807, 9.625, 5.198], [9.497, 4.891, 1.512], [2.248, 4.606, 0.161], [1.526, 7.12, 1.634], [3.76, 8.672, 10.062], [9.194, 8.946, 6.207], [2.413, 3.431, 2.476], [6.254, 8.332, 7.812], [7.222, 0.774, 6.293], [1.395, 1.914, 7.022], [7.836, 4.222, 3.935], [5.433, 4.926, 4.678], [5.736, 0.684, 9.766], [3.509, 7.597, 7.086], [5.121, 3.581, 1.947], [0.988, 8.184, 8.65], [8.94, 3.175, 6.821], [6.513, 9.046, 2.172], [4.885, 5.584, 9.069], [9.695, 5.481, 8.882], [2.934, 1.56, 9.839], [2.603, 6.047, 4.549], [6.679, 7.756, 4.565], [0.78, 4.01, 4.737], [7.381, 6.974, 0.06]], "Hf": [[1.853, 9.547, 4.557], [4.562, 6.7, 2.156], [7.827, 1.761, 1.284], [9.598, 1.41, 3.888], [5.026, 2.582, 7.219], [9.667, 9.262, 1.51]], "Mg": [[4.209, 0.436, 2.24], [1.857, 5.08, 7.538], [8.881, 0.361, 8.622], [0.3, 2.446, 9.697], [3.559, 2.352, 4.706], [7.303, 3.501, 9.287], [7.068, 5.617, 7.195]], "O": [[8.811, 5.929, 0.211], [7.574, 9.562, 7.365], [6.094, 9.418, 3.93], [5.85, 4.346, 8.22], [4.546, 1.853, 9.151], [10.148, 7.582, 2.562], [3.302, 4.888, 8.969], [0.791, 2.899, 3.233], [3.18, 2.11, 6.656], [9.153, 3.445, 5.076], [7.755, 8.503, 0.883], [2.834, 6.208, 6.301], [8.877, 5.357, 3.088], [1.069, 1.015, 5.408], [3.962, 2.42, 2.657], [7.244, 2.462, 6.787], [8.065, 2.602, 3.112], [5.47, 0.777, 6.206], [9.011, 3.377, 0.649], [5.773, 8.185, 6.043], [2.595, 4.208, 4.138], [8.339, 7.669, 5.132], [5.78, 6.181, 0.371], [0.437, 8.337, 5.201], [3.308, 8.861, 5.87], [1.133, 5.312, 1.464], [0.757, 8.22, 0.266], [0.554, 6.593, 8.07], [3.231, 0.104, 0.558], [0.819, 4.334, 9.221], [0.738, 0.061, 2.929], [8.651, 0.366, 5.358], [8.559, 4.531, 7.916], [6.506, 7.25, 2.871], [0.758, 5.769, 4.676], [6.313, 3.149, 0.803], [9.532, 0.766, 0.327], [6.101, 4.346, 3.17], [7.023, 5.337, 5.277], [10.067, 9.202, 7.751], [4.427, 6.231, 4.197], [4.88, 3.578, 5.529], [6.063, 0.558, 1.374], [1.014, 3.625, 6.478], [8.336, 0.186, 2.629], [4.815, 8.618, 1.58], [3.723, 4.71, 1.598], [3.639, 0.347, 4.091], [3.089, 7.12, 0.653], [2.168, 2.851, 0.728], [9.715, 1.923, 7.728], [5.336, 9.249, 9.112], [7.282, 1.416, 9.344], [2.541, 7.314, 3.157], [4.918, 6.962, 7.978], [7.414, 7.12, 8.453], [1.706, 1.44, 8.693], [2.742, 8.39, 8.508]]}}, "structure_relaxed_by_dft": {"cubic_cell_side_angstrom": 10.165, "positions_angstrom": {"Al": [[9.724, 6.939, 4.17], [4.796, 9.634, 5.211], [9.506, 4.896, 1.511], [2.25, 4.61, 0.163], [1.526, 7.132, 1.644], [3.761, 8.682, 10.07], [9.191, 8.943, 6.214], [2.418, 3.433, 2.482], [6.252, 8.331, 7.819], [7.222, 0.778, 6.309], [1.39, 1.896, 7.02], [7.838, 4.213, 3.931], [5.438, 4.929, 4.673], [5.738, 0.691, 9.76], [3.503, 7.595, 7.093], [5.123, 3.583, 1.939], [0.987, 8.184, 8.653], [8.958, 3.177, 6.816], [6.534, 9.07, 2.169], [4.891, 5.589, 9.069], [9.702, 5.479, 8.879], [2.934, 1.566, 9.847], [2.602, 6.059, 4.553], [6.675, 7.794, 4.562], [0.779, 4.008, 4.735], [7.393, 6.974, 0.058]], "Hf": [[1.853, 9.521, 4.536], [4.586, 6.704, 2.153], [7.832, 1.761, 1.282], [9.598, 1.397, 3.897], [5.024, 2.591, 7.215], [9.667, 9.262, 1.509]], "Mg": [[4.225, 0.428, 2.25], [1.862, 5.062, 7.537], [8.881, 0.357, 8.625], [0.299, 2.442, 9.69], [3.553, 2.353, 4.71], [7.31, 3.49, 9.278], [7.086, 5.607, 7.186]], "O": [[8.823, 5.932, 0.209], [7.572, 9.555, 7.367], [6.071, 9.438, 3.925], [5.857, 4.354, 8.218], [4.544, 1.857, 9.149], [10.143, 7.583, 2.568], [3.306, 4.897, 8.976], [0.802, 2.889, 3.239], [3.173, 2.12, 6.656], [9.158, 3.435, 5.065], [7.756, 8.509, 0.868], [2.842, 6.2, 6.306], [8.885, 5.35, 3.089], [1.063, 0.999, 5.407], [3.969, 2.422, 2.659], [7.249, 2.471, 6.789], [8.056, 2.591, 3.115], [5.466, 0.782, 6.217], [9.021, 3.379, 0.651], [5.77, 8.2, 6.047], [2.594, 4.221, 4.136], [8.332, 7.664, 5.137], [5.792, 6.181, 0.37], [0.43, 8.334, 5.209], [3.3, 8.853, 5.871], [1.137, 5.322, 1.464], [0.758, 8.214, 0.268], [0.558, 6.592, 8.066], [3.234, 0.11, 0.567], [0.824, 4.333, 9.224], [0.722, 0.054, 2.929], [8.642, 0.357, 5.359], [8.568, 4.527, 7.919], [6.52, 7.268, 2.875], [0.756, 5.77, 4.68], [6.32, 3.147, 0.798], [9.527, 0.764, 0.328], [6.103, 4.355, 3.16], [7.037, 5.307, 5.277], [10.067, 9.204, 7.758], [4.429, 6.236, 4.187], [4.879, 3.58, 5.519], [6.065, 0.565, 1.365], [0.993, 3.615, 6.479], [8.316, 0.166, 2.627], [4.83, 8.624, 1.578], [3.727, 4.721, 1.601], [3.628, 0.351, 4.099], [3.097, 7.137, 0.676], [2.175, 2.859, 0.734], [9.71, 1.912, 7.727], [5.336, 9.255, 9.114], [7.287, 1.414, 9.334], [2.528, 7.358, 3.183], [4.914, 6.972, 7.986], [7.415, 7.111, 8.451], [1.708, 1.443, 8.698], [2.741, 8.39, 8.518]]}}, "run_times": ["melt and quench on the learned potential PET-MAD-S 1.6 (with VASP's single points, to correct its pressure), 6 runs (97 to 103 atoms): 5,726 to 7,707 s each on 4 vCPUs (AMD EPYC).", "r²SCAN+rVV10 relaxation in VASP, 6 runs (97 to 103 atoms): 172 to 342 s each on 16 vCPUs (AMD EPYC, Intel Xeon).", "r²SCAN response to a field in VASP, 4 runs (97 to 103 atoms): 506 to 971 s each on 16 vCPUs (AMD EPYC, Intel Xeon).", "r²SCAN+rVV10 force constants in VASP, 4 runs (97 to 103 atoms): 451 to 520 s each on 16 vCPUs (AMD EPYC, Intel Xeon).", "r²SCAN+rVV10 elastic constants in VASP, 6 runs (97 to 103 atoms): 488 to 909 s each on 16 vCPUs (AMD EPYC, Intel Xeon).", "HSE06 levels in VASP, 4 runs (97 to 103 atoms): 100 to 177 s each on 16 vCPUs (AMD EPYC, Intel Xeon).", "r²SCAN optical spectrum in VASP, 4 runs (97 to 103 atoms): 324 to 539 s each on 16 vCPUs (AMD EPYC, Intel Xeon)."]}